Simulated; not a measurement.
{"formula": "Bi2ZnMnO6", "space_group": "R3", "property": "phonon spectrum", "method": {"name": "harmonic phonons by finite displacements in r²SCAN+U", "program": "The DFT code for the forces and phonopy 4.13 for the dynamical matrices, with our own scripts for the force constants, their interpolation and the sums", "known_error": "In our tests of r²SCAN on magnetic insulators, mostly with a U, the highest optical frequency at Γ, without any longitudinal shift, was typically 1% from the measured one and at worst 35% (17 crystals), and the entropy, which lacks the spins' part, up to 22% too low (4). Those tests had phonopy's usual interpolation, and not this one, which hasn't been tested against measurement. It's least sure for the softest sound waves, which it can make too stiff or too soft, and so for the displacements, above all in layers, chains or molecules."}, "notes": ["The force constants are from frozen waves at 8 distinct wavevectors, on a superlattice that is at least 11 Å across.", "Its magnetic state has less symmetry than its space group, as has any distortion that comes with it, which can split modes, and where it makes two kinds of one named point, the softer is listed.", "The LO–TO splitting is from Born charges and ε∞ found by perturbation theory with PBEsol+U, on the crystal as relaxed in PBEsol+U, with a U of 3.9 eV on Mn, so the longitudinal modes and the highest frequency are less sure than the rest.", "The optical frequencies at Γ are without the shift of the longitudinal modes.", "The sums over the modes are given whether or not the crystal survives to each temperature, and leave out anharmonicity, thermal expansion and the spins' part.", "An instability between the calculated wavevectors could be missed, as could a weak one to a uniform strain.", "The Debye temperature is that of a Debye spectrum with the same mean frequency, and can lie far from the usual one, which rests on the sound waves.", "Wavevectors q are in the reciprocal axes of the conventional cell.", "The vibrations are calculated without spin–orbit coupling, which can shift them with such heavy atoms.", "The remaining notes are on the crystal's structure and ground state.", "In our tests on oxides, the gap in r²SCAN with a U missed measured ones by 0.5 eV on average, and was about as often too wide as too narrow.", "r²SCAN+U can choose the wrong magnetic order, or give one to a crystal that really has none."], "values": {"has_imaginary_modes": false, "highest_frequency_cm-1": 662, "optical_frequencies_at_gamma_cm-1": [83, 83, 112, 137, 137, 151, 197, 205, 205, 254, 254, 255, 315, 345, 345, 384, 384, 392, 393, 414, 452, 465, 465, 538, 542, 542, 659], "highest_longitudinal_frequency_at_gamma_cm-1": 660, "frequencies_at_zone_boundary_cm-1": {"q = (1/2, 0, 1/2)": [52, 58, 73, 77, 85, 92, 150, 162, 173, 177, 218, 227, 247, 258, 284, 313, 329, 338, 364, 385, 400, 420, 436, 464, 488, 504, 530, 534, 635, 650], "q = (0, 1/2, 1)": [55, 65, 68, 76, 92, 112, 145, 157, 168, 181, 215, 233, 237, 272, 282, 292, 331, 346, 371, 388, 407, 416, 453, 477, 495, 523, 534, 556, 589, 635], "q = (0, 0, 3/2)": [59, 59, 74, 74, 84, 107, 174, 177, 177, 191, 191, 236, 236, 254, 269, 318, 344, 344, 386, 386, 410, 410, 448, 449, 479, 506, 536, 537, 617, 660]}, "dispersion_cm-1": {"(ζ, 0, 0)": {"ζ = 0": [0, 0, 0, 83, 93, 111, 137, 151, 161, 197, 205, 254, 254, 255, 285, 315, 345, 345, 384, 386, 393, 414, 438, 452, 465, 486, 538, 542, 600, 659], "ζ = 3/4*": [53, 59, 77, 81, 91, 101, 152, 169, 175, 192, 223, 232, 246, 253, 273, 305, 343, 357, 375, 385, 398, 407, 444, 459, 488, 508, 531, 542, 609, 652], "ζ = 3/2": [55, 65, 68, 76, 92, 112, 145, 157, 168, 181, 215, 233, 237, 272, 282, 292, 331, 346, 371, 388, 407, 416, 453, 477, 495, 523, 534, 556, 589, 635]}, "(ζ, ζ, 0)": {"ζ = 0": [0, 0, 0, 83, 93, 111, 137, 151, 161, 197, 205, 254, 254, 255, 285, 315, 345, 345, 384, 386, 393, 414, 438, 452, 465, 486, 538, 542, 600, 659], "ζ = 1/3*": [54, 69, 75, 81, 86, 100, 152, 168, 178, 199, 218, 224, 236, 260, 287, 308, 323, 341, 378, 385, 403, 414, 432, 480, 493, 516, 529, 535, 624, 633], "ζ = 1/2": [55, 65, 68, 76, 92, 112, 145, 157, 168, 181, 215, 233, 237, 272, 282, 292, 331, 346, 371, 388, 407, 416, 453, 477, 495, 523, 534, 556, 589, 635]}, "(0, 0, ζ)": {"ζ = 0": [0, 0, 0, 83, 83, 112, 137, 137, 155, 205, 205, 252, 254, 254, 284, 325, 345, 345, 384, 384, 392, 393, 447, 465, 465, 483, 542, 542, 586, 660], "ζ = 3/4*": [33, 36, 73, 81, 85, 105, 147, 155, 159, 203, 210, 243, 248, 255, 276, 324, 339, 352, 382, 382, 395, 409, 457, 459, 462, 494, 533, 543, 599, 662], "ζ = 3/2": [59, 59, 74, 74, 84, 107, 174, 177, 177, 191, 191, 236, 236, 254, 269, 318, 344, 344, 386, 386, 410, 410, 448, 449, 479, 506, 536, 537, 617, 660]}}, "density_of_states": {"bin_width_cm-1": 40, "percent_of_modes": [1, 11, 9, 4, 8, 8, 8, 5, 7, 8, 7, 5, 6, 7, 1, 4, 2]}, "mean_frequency_cm-1": 305, "mean_frequency_by_element_cm-1": {"Bi": 98, "Zn": 179, "Mn": 333, "O": 391}, "debye_temperature_of_the_mean_frequency_K": 586, "widest_gap_cm-1": 29, "branch_groups": [{"branches": 6, "range_cm-1": [0, 112], "kinetic_energy_percent": {"Bi": 84}}, {"branches": 16, "range_cm-1": [135, 420], "kinetic_energy_percent": {"O": 65, "Zn": 16, "Mn": 13}}, {"branches": 6, "range_cm-1": [429, 557], "kinetic_energy_percent": {"O": 88, "Mn": 11}}, {"branches": 2, "range_cm-1": [586, 662], "kinetic_energy_percent": {"O": 93}}], "zero_point_energy_meV_per_atom": 56.8, "vibrational_free_energy_meV_per_atom": {"50 K": 56, "100 K": 54, "200 K": 42, "298 K": 22, "600 K": -77, "1000 K": -266}, "vibrational_entropy_J_per_K_mol_atoms": {"50 K": 2.4, "100 K": 6.9, "200 K": 15.9, "298 K": 23.3, "600 K": 38.8, "1000 K": 51.1}, "isochoric_heat_capacity_J_per_K_mol_atoms": {"50 K": 4.2, "100 K": 9.3, "200 K": 16.7, "298 K": 20.3, "600 K": 23.6, "1000 K": 24.4}, "isochoric_specific_heat_at_298_K_J_per_g_K": 0.319, "mean_on_site_force_constant_N_per_m": {"Bi": 168, "Zn": 143, "Mn": 420, "O": 162}, "rms_displacement_along_one_axis_at_298_K_Å": {"Bi": 0.083, "Zn": 0.083, "Mn": 0.065, "O": 0.088}, "rms_displacement_along_one_axis_at_0_K_Å": {"Bi": 0.032, "Zn": 0.041, "Mn": 0.035, "O": 0.057}, "rms_displacement_by_axis_at_298_K_Å": {"Bi": {"c": 0.076, "perpendicular to c": 0.086}, "Zn": {"c": 0.086, "perpendicular to c": 0.081}, "Mn": {"c": 0.066, "perpendicular to c": 0.065}, "O": {"c": 0.086, "perpendicular to c": 0.089}}}, "structure": {"cell": {"a": 5.54, "c": 13.658}, "sites": [["Bi", "3a", 0, 0, 0], ["Bi", "3a", 0, 0, 0.4968], ["Zn", "3a", 0, 0, 0.2281], ["Mn", "3a", 0, 0, 0.7156], ["O", "9b", 0.1033, 0.3334, 0.7862], ["O", "9b", 0.1132, 0.7466, 0.2917]], "relaxed_in": "r²SCAN+U (U = 1.7 eV on Mn)", "starting_structure": "a calculated one from the Alexandria database"}, "ground_state": {"method": "r²SCAN+U", "program": "dft", "energy_above_hull_meV_per_atom": 27, "magnetic_order": "antiferromagnetic"}, "notes_on_the_results": {"notes": ["For the interpolation, each force constant, apart from the dipoles' part, which is summed by Ewald's method, is shared among its pair's periodic images, with weights that fall as the seventh power of their distance, and the shares are then adjusted to meet Born and Huang's conditions of rotational invariance and zero stress. That leaves the modes at the superlattice's own wavevectors as they were calculated.", "The zone's boundary is listed only where a wave doubles the cell. The softest mode there has 71% of its kinetic energy on Bi and 16% on O, and moves the atoms mostly perpendicular to c. Bi moves furthest.", "The forces are those of its calculated antiferromagnetic order at 0 K.", "The dispersion's lines are in the reciprocal axes of the conventional cell, and run from Γ up to the wave that doubles the primitive cell. A point with * is interpolated, which is least sure for the lowest branches, and can make a real mode imaginary, or an imaginary one real. At ζ = 0 the longitudinal modes have their shift for that direction. The moments make some equivalent directions unlike. Each line is only one of those, and its indices don't say which."]}, "run_times": {"this_property": ["r²SCAN+U single point, 280 runs (spin-polarised): from 15 s (20 atoms, 108 k-points) to 77 s (40 atoms, 54 k-points) on 16 vCPUs (AMD EPYC), summing to 3.3 h.", "PBEsol+U single point (20 atoms, 32 k-points, spin-polarised): 19 s on 4 vCPUs (AMD EPYC).", "PBEsol+U single point (20 atoms, 168 k-points, spin-polarised): 24 s on 16 vCPUs (AMD EPYC).", "PBEsol+U relaxation (20 atoms, 32 k-points, spin-polarised, 6 steps): 16 s on 16 vCPUs (AMD EPYC).", "PBEsol+U single point with band energies, 2 runs (20 atoms, 168 k-points, spin-polarised): 25 s (bands at 14 k-points) and 42 s (bands at 134 k-points) on 16 vCPUs (AMD EPYC).", "PBEsol+U DFPT permittivity and Born charges with their ground state (20 atoms, 108 k-points, further k-points of its own for the field's response, spin-polarised): 2.2 min on 16 vCPUs (AMD EPYC).", "phonopy, phonon spectrum and thermal properties from given force constants (10 atoms): 5 s on 4 vCPUs (AMD EPYC).", "phonopy, phonon spectrum and thermal properties from given force constants (10 atoms): 27 s on 1 vCPU (Intel Xeon).", "phonopy, phonon density of states from given force constants (10 atoms): 11 s on 1 vCPU (Intel Xeon).", "phonopy, phonon dispersion from given force constants (10 atoms): 1 s on 1 vCPU (Intel Xeon).", "Together these used 54 vCPU-hours."]}}